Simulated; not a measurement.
{"formula": "ZrSnBr6", "space_group": "C2/m", "property": "relaxed structure and formation energy", "method": {"name": "r²SCAN+rVV10", "program": "dft", "known_error": "On layered crystals in our tests, it missed measured formation enthalpies by 0.08 eV per atom and volumes by 1.9% on average. Its competing phases and elements may have used any of our builds. Put on one zero, their energies agreed within 0.13 meV per atom in nine of ten, but about one magnetic run in fifty ended in another state."}, "notes": ["The values with spin–orbit coupling rest on a further run, with no atom moved. All the others leave it out.", "The hull is built from a list of measured and predicted phases of these elements, in the same method. Most of those were relaxed by a learned potential and then loosely by DFT, which in a few left the potential's cell as it was.", "In our tests the cohesive energies of 22 transition metals missed by 0.4 eV per atom on average, and a compound carries its elements' errors in proportion.", "A label such as Br1 counts that element's sites, in the structure's order.", "Our list of phases has no other structure of this formula, so none was compared.", "The gap of a halide in r²SCAN+rVV10 is typically 25 to 35% too narrow, by our tests."], "structure": {"cell": {"a": 6.963, "b": 11.431, "c": 6.874, "beta": 107.03}, "sites": [["Zr", "2a", 0, 0, 0], ["Sn", "2d", 0, 0.5, 0.5], ["Br", "4i", 0.2482, 0, 0.7781], ["Br", "8j", 0.2173, 0.1637, 0.2353]], "relaxed_in": "r²SCAN+rVV10", "before_relaxation": {"source": "a calculated one from the Alexandria database", "space_group": "C2/m", "cell": {"a": 7.039, "b": 12.9, "c": 7.009, "beta": 107.01}, "sites": [["Zr", "2a", 0, 0, 0], ["Sn", "2d", 0, 0.5, 0.5], ["Br", "4i", 0.2406, 0, 0.773], ["Br", "8j", 0.2218, 0.1459, 0.2298]]}}, "values": {"formation_energy_eV_per_atom": -1.271, "energy_above_hull_meV_per_atom": 30, "cohesive_energy_eV_per_atom": 3.56, "band_gap_eV": 1.99, "gap_is_direct": false, "least_direct_gap_eV": 2.03, "density_g_per_cm3": 4.38, "volume_Å3_per_atom": 32.7, "magnetic_order": "none", "formation_energy_with_spin_orbit_eV_per_atom": -1.265, "band_gap_with_spin_orbit_eV": 1.96, "least_direct_gap_with_spin_orbit_eV": 2.0, "dimensions_of_bonding": 2, "is_polar": false, "nearest_neighbours_Å": {"Zr–Br": 2.62, "Sn–Br": 2.93}, "neighbours": {"Zr": "6 Br (2 at 2.62 and 4 at 2.64 Å) [ZrBr₆ octahedron]", "Sn": "6 Br (4 at 2.93 and 2 at 2.95 Å) [SnBr₆ octahedron, angles 79 to 101°]", "Br1": "1 Zr at 2.62 Å and 1 Sn at 2.95 Å (Zr–Br–Sn 176°)", "Br2": "1 Zr at 2.64 Å and 1 Sn at 2.93 Å (Zr–Br–Sn 95°)"}, "lowest_mixture_of_other_formulas": [{"formula": "ZrBr4", "space_group": "P2/c", "share_of_atoms": 0.625, "formation_energy_eV_per_atom": -1.582, "structure_is_by_analogy": true}, {"formula": "SnBr2", "space_group": "Pnma", "share_of_atoms": 0.375, "formation_energy_eV_per_atom": -0.832, "structure_is_from": "the Materials Project"}], "energy_above_that_mixture_meV_per_atom": 30}, "notes_on_the_results": {"notes": ["DFT reaches this structure both by itself and after a learned potential has taken the relaxation's first steps. No distortion of lower symmetry was looked for, except any that an order of spins or orbitals brings, so the crystal may be unstable against one.", "Through its 6 Br, Zr shares edges with 2 Sn, and corners with 2 Sn. Through its 6 Br, Sn shares edges with 2 Zr, and corners with 2 Zr.", "The strongest bonds, judged by their lengths, form layers, and the shortest contact between those is Br–Br at 3.85 Å.", "The formation energy is relative to ω-Zr (lower in r²SCAN+rVV10 than its usual form), grey Sn and solid Br₂.", "No moments survive from a start with parallel spins.", "The band gap is indirect, from the zone-boundary point k = (0, 0, 0.5) to the zone-boundary point k = (0, 1, 0.5). The least direct gap lies at the zone-boundary point k = (0.5, 0.5, 0). Here k is in the reciprocal axes of the conventional cell."]}, "run_times": {"relaxation_and_ground_state": ["The learned potential PET-MAD, first guess at the structure, which DFT may not use (8 atoms): 12 s on 4 vCPUs (AMD EPYC).", "r²SCAN+rVV10 single point, 3 runs (8 atoms): from 5 s (3×3×3 k-mesh) to 25 s (36 k-points, spin-polarised) on 4 vCPUs, summing to 54 s.", "r²SCAN+rVV10 relaxation, 3 runs (8 atoms): from 9 s to 20 s (both of those: 3×3×3 k-mesh, 5 steps) on 4 vCPUs, summing to 39 s.", "r²SCAN+rVV10 relaxation (8 atoms, 160 k-points, 5 steps): 12 s on 16 vCPUs (AMD EPYC).", "r²SCAN+rVV10 single point with band energies, 2 runs (8 atoms, 32 k-points): 10 s (bands at 29 k-points) and 13 s (bands at 64 k-points) on 4 vCPUs (AMD EPYC).", "r²SCAN+rVV10+SOC single point with band energies (8 atoms, 3×3×3 k-mesh, bands at 9 k-points): 4 s on 16 vCPUs (AMD EPYC).", "Together these used 13 vCPU-minutes."]}}